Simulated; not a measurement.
{"formula": "Ca2[B3O4(OH)4]Cl", "space_group": "P2_1/c", "property": "spin–orbit splittings at the band edges", "method": {"name": "r²SCAN with spin–orbit coupling", "program": "dft", "known_error": "In our tests on 11 semiconductors with no atom heavier than tellurium, r²SCAN's split-off energies were typically 5% under the measured ones (in Carrier and Wei, arXiv:cond-mat/0403409), while its gaps are usually too narrow, and its spin splittings have had only one test against measurement (Sakano et al., arXiv:1205.3005)."}, "notes": ["The bands, and so the gap, were made self-consistent with spin–orbit coupling, with no atom moved.", "The crystal has an inversion, which with time reversal keeps every level twofold, so no band's spins are split.", "Coordinates of k are in the reciprocal axes of the conventional cell.", "The remaining notes are on the crystal's structure and ground state.", "The gap in r²SCAN is typically 20 to 30% too narrow, by our tests."], "structure": {"cell": {"a": 7.947, "b": 7.238, "c": 12.554, "beta": 93.71}, "sites": [["Ca", "4e", 0.0175, 0.1423, 0.2013], ["Ca", "4e", 0.408, 0.6586, 0.7381], ["H", "4e", 0.1562, 0.2088, 0.9065], ["H", "4e", 0.2693, 0.5433, 0.5311], ["H", "4e", 0.3261, 0.224, 0.116], ["H", "4e", 0.4507, 0.0703, 0.4184], ["B", "4e", 0.1005, 0.7272, 0.5859], ["B", "4e", 0.1701, 0.5872, 0.9285], ["B", "4e", 0.2964, 0.4989, 0.1098], ["O", "4e", 0.0559, 0.1704, 0.8652], ["O", "4e", 0.0719, 0.7207, 0.9749], ["O", "4e", 0.1617, 0.5744, 0.8213], ["O", "4e", 0.1775, 0.6255, 0.1527], ["O", "4e", 0.2109, 0.5588, 0.5964], ["O", "4e", 0.2762, 0.0226, 0.4935], ["O", "4e", 0.2824, 0.1839, 0.6627], ["O", "4e", 0.4719, 0.572, 0.1393], ["Cl", "4e", 0.3965, 0.5624, 0.3855]], "relaxed_in": "r²SCAN", "starting_structure": "a measured one from the Crystallography Open Database"}, "values": {"r²SCAN_gap_without_the_coupling_eV": 6.36, "r²SCAN_gap_with_the_coupling_eV": 6.36, "valence_top_at": "zone-boundary point k = (0.5, 0, 0)", "conduction_bottom_at": "Γ", "valence_spin_splitting_meV": 0, "valence_spin_splitting_coefficient_α_eV_Å": 0, "conduction_spin_splitting_meV": 0, "conduction_spin_splitting_coefficient_α_eV_Å": 0}, "ground_state": {"method": "r²SCAN", "program": "dft", "energy_above_hull_meV_per_atom": 0, "magnetic_order": "none"}, "notes_on_the_results": {"notes": ["Without the coupling, neither edge is a threefold level that lies clear of the other bands, so no split-off energy is given."]}, "run_times": {"this_property": ["r²SCAN+SOC single point with band energies (72 atoms, 18 k-points, with a search for the band edges over many further k-points): 60 s on 16 vCPUs (AMD EPYC)."]}}